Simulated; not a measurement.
{"formula": "BiInSnBr6", "space_group": "P-31c", "property": "Mössbauer parameters", "of": {"nucleus": "119Sn"}, "method": {"name": "r²SCAN+rVV10", "program": "dft", "known_error": "In our tests its isomer shifts missed 27 measured ones by 0.12 mm/s on average, and its splittings were typically a quarter off, and too large for tin(II)."}, "notes": ["The parameters are for atoms at rest. Velocities are for the γ ray of 23.87 keV. The splitting has the sign of eQVzz, for the excited level's tabulated quadrupole moment Q of −132 mb (Stone, IAEA, INDC(NDS)-0833, 2021).", "The isomer shift is against CaSnO₃ or SnO₂, from the density at the nucleus by a straight line that is fitted to the measured shifts of 27 sites. How well it ranks similar crystals hasn't been tested.", "Spin–orbit coupling is left out, which can move the gradients at and beside Bi, In and Sn. In our tests it moved some heavy elements' by next to nothing, and Bi's in Bi₂Se₃ by over half.", "The remaining notes are on the crystal's structure and ground state.", "Without spin–orbit coupling, the gap in r²SCAN+rVV10 of a compound of Pb, Bi or Po can be far wider than the real one, as it is in PbTe and Bi₂Te₃.", "With spin–orbit coupling a gap in r²SCAN+rVV10 is usually too narrow, so it needn't be nearer the real one than the gap without."], "values": {"sites": {"Sn": {"isomer_shift_mm_per_s": 4.26, "quadrupole_splitting_mm_per_s": -0.06, "Vzz_1e21_V_per_m2": 0.71, "asymmetry": 0, "Vzz_axis": "along c"}}}, "structure": {"cell": {"a": 7.457, "c": 13.749}, "sites": [["Bi", "2c", "1/3", "2/3", 0.25], ["In", "2b", 0, 0, 0], ["Sn", "2d", "2/3", "1/3", 0.25], ["Br", "12i", 0.011, 0.367, 0.1269]], "relaxed_in": "r²SCAN+rVV10", "starting_structure": "a calculated one from the Alexandria database"}, "ground_state": {"method": "r²SCAN+rVV10", "program": "dft", "energy_above_hull_meV_per_atom": 78, "magnetic_order": "none"}, "notes_on_the_results": {"notes": ["By Löwdin's projections, Sn's valence shell holds 1.97 s and 1.44 p electrons, of which the p orbital along the axis of Vzz holds 0.47 electrons, and the two across it 0.48 each on average. These counts move charge from anions to cations, so they compare only between sites with like neighbours, and to about 0.03 electron. In our tests an imbalance of under 0.2 electron followed the gradient poorly. In a few test crystals an s electron was worth about +3.6 mm/s of shift, and a p electron −0.4."]}, "run_times": {"this_property": ["r²SCAN+rVV10 single point with electric field gradients (18 atoms, 75 k-points): 15 s on 16 vCPUs (Intel Xeon).", "r²SCAN+rVV10 single point (18 atoms, 75 k-points): 16 s on 16 vCPUs (Intel Xeon).", "Together these used 8.3 vCPU-minutes."]}}